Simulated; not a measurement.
{"formula": "MnVSe4", "space_group": "P2/m", "property": "magnetocrystalline anisotropy and orbital moments", "method": {"name": "r²SCAN with spin–orbit coupling, in the projected form, by second variation, summed by tetrahedra, without the spins' canting", "program": "dft", "known_error": "On 20 ferromagnetic metals in our tests, given their measured structures and orders, it had the measured easy direction for 16 and the anisotropy constant within a factor of two for 10, but another order can reverse its sign. r²SCAN has no unique form for spins that can tilt. On 60 random magnets with small cells, in the DFT code but with smearing, older PAW data and coarser k-meshes, the spin–orbit part in its multicollinear form, which we trust less, differed from the projected form's by a median of 21%, and had the other sign for 6."}, "notes": ["The anisotropy is for 0 K, and includes the dipolar energy. We haven't tested the orbital moments against measurements.", "An element's sites are numbered as they come in the structure.", "The remaining notes are on the crystal's structure and ground state.", "Without a U, r²SCAN+rVV10 can turn an insulating sulfide or selenide with moments into a metal, as r²SCAN did GaV₄S₈ in our tests, though most such metals had no gap in HSE06 either.", "r²SCAN+rVV10 can give a metal moments that are too large, or that the real one lacks, and can choose the wrong order."], "caution": "Some of these results are doubtful; see the notes after them.", "structure": {"cell": {"a": 6.163, "b": 3.464, "c": 5.835, "beta": 89.46}, "sites": [["Mn", "1a", 0, 0, 0], ["V", "1e", 0.5, 0.5, 0], ["Se", "2m", 0.3321, 0, 0.7495], ["Se", "2n", 0.1632, 0.5, 0.2455]], "relaxed_in": "r²SCAN+rVV10", "starting_structure": "a calculated one from the Alexandria database"}, "values": {"anisotropy_constant_MJ_per_m3": 0.032, "anisotropy_energy_meV_per_magnetic_atom": 0.012, "easy_axis": "b", "hard_axis": "[0.08 0 1]", "direction_is_clear_of_the_k_point_error": false, "spin_magnetisation_T": 0.39, "orbital_moments_μB": {"spins along b": {"Mn": 0.03, "V": -0.024, "Se1": 0.012, "Se2": 0.009}, "spins along [1 0 −0.10]": {"Mn": 0.027, "V": -0.025, "Se1": 0.006, "Se2": 0.012}}}, "ground_state": {"method": "r²SCAN+rVV10", "program": "dft", "energy_above_hull_meV_per_atom": 8, "magnetic_order": "ferromagnetic", "kind_of_order_is_decided_in_this_method": false}, "notes_on_the_results": {"notes": ["Spin–orbit coupling is added to the collinear state by second variation. In r²SCAN the spin moments within atomic spheres are Mn 3.28, V 1.42, Se1 −0.19, Se2 −0.16 μB. The magnetic atoms are taken to be those of Mn and V.", "The easiest direction comes out as b. Spins along [1 0 −0.10] cost 0.0125 meV per magnetic atom more, and along [0.08 0 1], the hardest, 0.2237. The barrier between the first two is K = 0.032 MJ/m³, to within about 0.069 from the k-points and how they are summed. K is too near its error, so which direction is easier isn't settled.", "In meV per magnetic atom, the energy along [1 0 −0.10] less that along b is made of +0.003 from spin–orbit coupling in second variation with smearing, +0.002 from removing the smearing and +0.007 from the dipolar fields between the atoms (without a sample's shape). Half the change in each element's spin–orbit energy is Mn −0.010, V −0.010, Se +0.019. That splits what two elements cause together equally between them, and would add up to the first part if second order were exact. The shares leave out what removing the smearing adds, so they are at best a rough guide to which element causes the anisotropy.", "Orbital moments are means over a site's atoms, projected on orthogonalised (Löwdin) atomic orbitals, in second variation, and positive where parallel to the atom's spin.", "The anisotropy field 2|K|/M would be 0.209 T and the hardness 0.52, but no field, magnetic hardness or energy product is given as a value, since K's sign isn't settled.", "The elements' parts nearly cancel, so second variation may be far off a self-consistent result.", "The dipolar part is summed over the spin density of the run without spin–orbit coupling. It leaves out each atom's field on itself, taking an atom to be all the points that lie nearest to it. With touching spheres as the atoms, it would be +0.0069 meV per magnetic atom, in place of +0.0070.", "In its projected form, r²SCAN sees the spin density only along the direction that is being tested, so a tilt of the spins away from that direction has no exchange field. Symmetry lets the spins cant when they lie along some of these directions. The projected form leaves out the energy of that canting, which can exceed the whole anisotropy, and reverse its sign.", "The finest k-mesh has 10,206 points. The directions' energies are summed on it by tetrahedra, which have no smearing but converge more slowly with the k-mesh. The density, the spin and orbital moments and the elements' shares have a Gaussian smearing of 0.1 eV. The PAW data and the cutoff, of 528 eV, are the defaults of the DFT code.", "The remaining notes are on the crystal's structure and ground state.", "The crystal's relaxation moved far from the starting structure.", "The magnetic order is undecided, since the lowest states are too close to rank with confidence."]}, "run_times": {"this_property": ["r²SCAN single point (6 atoms, 378 k-points, spin-polarised): 57 s on 4 vCPUs (Intel Xeon).", "NumPy and SciPy, dipolar sum over the spin density: 7 s on 4 vCPUs (Intel Xeon).", "r²SCAN single point with force-theorem magnetic anisotropy, continued from the converged state, 2 runs (6 atoms, 378 k-points, spin-polarised): 17 min (3,024-point k-mesh for the non-self-consistent bands) and 25 min (10,206-point k-mesh for the non-self-consistent bands) on 4 vCPUs (Intel Xeon).", "Together these used 2.9 vCPU-hours."]}}